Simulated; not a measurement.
{"formula": "Na2BiInBr6", "space_group": "R3", "property": "band gap", "method": {"name": "HSE06, without phonons or spin–orbit coupling, but for the values that name the coupling", "program": "dft", "known_error": "In our tests on 56 compounds of Tl, Pb or Bi, HSE06 without spin–orbit coupling missed the measured gap by 0.5 eV on average, and was usually too wide."}, "notes": ["HSE06's band edges were sought on its k-mesh, at points where the ground state's bands lie at or near their edges, and where its own levels pointed to a narrower gap. So a place that symmetry doesn't fix is usually taken from those bands, and is only rough.", "The change that spin–orbit coupling makes to the gap is from HSE06 made self-consistent with it.", "In our tests on 16 gaps under 4 eV, HSE06 with the coupling was 0.2 eV narrower than measured on average, and it can be 1 eV narrower in an ionic crystal.", "Coordinates of k are in the reciprocal axes of the conventional cell."], "values": {"band_gap_eV": 2.95, "gap_type": "indirect", "valence_top_at": "Γ", "conduction_bottom_at": "zone-boundary point k = (0, 0.5, 1)", "least_direct_gap_eV": 3.02, "least_direct_gap_at": "near k = (0.04, −0.02, 0.08)", "band_gap_with_spin_orbit_eV": 1.88, "gap_type_with_spin_orbit": "indirect, but nearly direct", "least_direct_gap_with_spin_orbit_eV": 1.89}, "structure": {"cell": {"a": 7.474, "c": 20.344}, "sites": [["Na", "3a", 0, 0, 0], ["Na", "3a", 0, 0, 0.4836], ["Bi", "3a", 0, 0, 0.6758], ["In", "3a", 0, 0, 0.1932], ["Br", "9b", 0.0124, 0.3379, 0.7497], ["Br", "9b", 0.0164, 0.6154, 0.253]], "relaxed_in": "r²SCAN+rVV10", "starting_structure": "a calculated one from the Alexandria database"}, "ground_state": {"method": "r²SCAN+rVV10", "program": "dft", "energy_above_hull_meV_per_atom": 62, "band_gap_eV": 2.55, "band_gap_with_spin_orbit_eV": 1.52, "magnetic_order": "none"}, "run_times": {"this_property": ["HSE06 single point with band energies, 2 runs (10 atoms): 11 s (16 k-points, bands at 3 k-points) and 30 s (3×3×3 k-mesh, bands at 4 k-points) on 16 vCPUs.", "HSE06+SOC single point with band energies (10 atoms, 16 k-points, bands at 3 k-points): 6.9 min on 16 vCPUs (Intel Xeon).", "Together these used 2.0 vCPU-hours."]}}